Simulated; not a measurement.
{"formula": "Yb7Co4InGe12", "space_group": "P4/m", "property": "plasma frequency and Fermi velocity", "method": {"name": "r²SCAN", "program": "The DFT code and BoltzTraP2 26.3.1", "known_error": "In our tests on 28 metals, its plasma frequencies missed the measured ones by 13% in the median and were mostly too high, most of all in the magnets Fe and FeSn, at 1.7 and 2.6 times the measured."}, "notes": ["BoltzTraP2 interpolated the bands from 1287 irreducible k-points. The sums over the Fermi surface are at 300 K, without spin–orbit coupling. The plasma frequency is Drude's, unscreened. All electrons are taken to have one mean free path λ, which isn't calculated. Correlations that make electrons heavier are left out.", "The remaining notes are on the crystal's structure and ground state.", "r²SCAN binds trivalent Yb too weakly, by about 0.6 eV for each Yb atom beyond its usual error, and divalent YbCl₂ by 0.4, in our tests against measurement. It also puts Yb's filled 4f levels too high, which narrows the gap of a compound of divalent Yb or closes it."], "caution": "The crystal's structure or ground state is in some doubt; see the notes after the results.", "structure": {"cell": {"a": 10.275, "c": 4.199}, "sites": [["Yb", "1a", 0, 0, 0], ["Yb", "2f", 0, 0.5, 0.5], ["Yb", "4k", 0.3244, 0.3275, 0.5], ["Co", "4j", 0.1154, 0.7226, 0], ["In", "1c", 0.5, 0.5, 0], ["Ge", "4j", 0.1142, 0.2856, 0], ["Ge", "4j", 0.211, 0.5148, 0], ["Ge", "4k", 0.0664, 0.805, 0.5]], "relaxed_in": "r²SCAN", "starting_structure": "a measured one from the Crystallography Open Database"}, "values": {"plasma_frequency_eV": 2.21, "rms_fermi_velocity_1e5_m_per_s": 2.17, "resistivity_times_mean_free_path_1e-16_ohm_m2": 23.6, "lowest_plasma_frequency_eV": 1.43, "highest_plasma_frequency_eV": 3.26, "resistivity_times_mean_free_path_along_best_axis_1e-16_ohm_m2": 12.0, "resistivity_times_mean_free_path_along_worst_axis_1e-16_ohm_m2": 45.6}, "ground_state": {"method": "r²SCAN", "program": "dft", "energy_above_hull_meV_per_atom": 0, "magnetic_order": "none"}, "notes_on_the_results": {"notes": ["The plasma frequency is 1.43 eV in the ab plane and 3.26 along c, with a root mean square of 2.21. On their own k-mesh, these sums have 0.74 states per eV and atom at the Fermi level.", "The resistivity times λ is 45.6 × 10⁻¹⁶ Ω m² in the ab plane and 12.0 along c, with a harmonic mean of 23.6.", "The remaining notes are on the crystal's structure and ground state.", "Spin–orbit coupling takes the ground state's density of states at the Fermi level from 0.80 to 1.61 per eV per atom. So large a change may come from a sharp peak, and is then unreliable."]}, "run_times": {"this_property": ["r²SCAN single point with band energies, 12 runs (24 atoms, 108 k-points): from 19 s (bands at 36 k-points) to 2.3 min (bands at 429 k-points) on 16 vCPUs (AMD EPYC), summing to 18 min.", "BoltzTraP2, band interpolation and Boltzmann transport, 5 runs (24 atoms, 53 bands): from 6 s (36 irreducible k-points) to 19 s (1,287 irreducible k-points) on 4 vCPUs (Intel Xeon), summing to 49 s.", "Together these used 4.7 vCPU-hours."]}}